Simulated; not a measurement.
{"formula": "Ag2ZnSnTe4", "space_group": "I-4", "property": "quasiparticle band gap", "method": {"name": "G₀W₀ from r²SCAN with the DFT code's correction for the incomplete basis, without phonons or spin–orbit coupling, but for the values that name the coupling", "program": "The DFT code, with the basis correction from", "known_error": "In our tests on 29 compounds of Ag, G₀W₀ from r²SCAN with the basis correction and the self-energy's diagonal alone missed 16 measured band gaps by 0.2 eV on average (by 7% in the median) and by 0.4 at worst, and was too wide in 4 and too narrow in 12. It lay from 0.27 eV below to 0.70 eV above the 13 measured optical gaps, which excitons can lower, and differed from them by 9% in the median. Spin–orbit coupling was included in those tests."}, "notes": ["For the gap with spin–orbit coupling, each band edge is moved as the coupling moves it in r²SCAN.", "The remaining notes are on the crystal's structure and ground state.", "The ground state's two gaps alone don't show whether spin–orbit coupling has inverted the bands."], "values": {"band_gap_eV": 0.97, "gap_type": "direct", "valence_top_at": "Γ", "conduction_bottom_at": "Γ", "least_direct_gap_eV": 0.97, "numerical_error_eV": 0.26, "quasiparticle_weight_at_valence_top": 0.73, "quasiparticle_weight_at_conduction_bottom": 0.75, "gap_between_the_same_states_in_r²SCAN_eV": 0.45, "gap_between_the_same_states_with_bare_exchange_eV": 5.6, "band_gap_with_spin_orbit_eV": 0.79, "least_direct_gap_with_spin_orbit_eV": 0.79}, "structure": {"cell": {"a": 6.388, "c": 12.38}, "sites": [["Ag", "2a", 0, 0, 0], ["Ag", "2c", 0, 0.5, 0.25], ["Zn", "2b", 0, 0, 0.5], ["Sn", "2d", 0, 0.5, 0.75], ["Te", "8g", 0.241, 0.2419, 0.3806]], "relaxed_in": "r²SCAN+rVV10", "starting_structure": "a calculated one, made by putting other elements into a structure from the Materials Project or the Crystallography Open Database and relaxing it with the learned potential PET-OMat"}, "ground_state": {"method": "r²SCAN+rVV10", "program": "dft", "energy_above_hull_meV_per_atom": 18, "band_gap_eV": 0.43, "band_gap_with_spin_orbit_eV": 0.25, "magnetic_order": "none"}, "notes_on_the_results": {"notes": ["G₀W₀ starts from r²SCAN without rVV10, whose gap on this structure is 0.45 eV.", "On 64 k-points, with the screening and the empty bands cut off at 100 eV, G₀W₀'s gap is an unconverged 0.79 eV between the final edge states. Extrapolating the mesh, from 32 and 64 points, changes that by +0.06 eV. The DFT code's own correction for the incomplete basis, taken from two further runs on that finer mesh, one without it and one with it and with the program's own choice of bands and screening cutoff, changes it by +0.12 eV. The numerical error is about ±0.26 eV, mostly from the basis. The basis's share of that error isn't measured for this crystal, but is taken as 40% of the correction, and at least 0.25 eV.", "The compact d levels of Ag and Zn converge very slowly with the basis in GW, so where they form a band edge, the gap rests on the DFT code's correction for that basis, and may be off by a few tenths of an eV. Its accuracy isn't established for Zn, where the error may be larger.", "With the coupling, r²SCAN's least direct gap is 0.27 eV. Its bands are taken not to be inverted, since the states on the gap's two sides don't exchange their weights on the elements.", "As is usual, this G₀W₀ takes only the self-energy's diagonal, and linearises the quasiparticle equation. The weights Z are from the runs without the basis correction.", "The DFT code gives the quasiparticle levels and their correction for the basis, and our own scripts extrapolate them in k-points and interpolate them onto a denser mesh of k-points."]}, "run_times": {"this_property": ["G₀W₀@r²SCAN quasiparticle energies with their ground state, 2 runs (8 atoms, 638 bands, 100 eV screening cutoff): 26 s (32 k-points) and 49 s (4×4×4 k-mesh) on 16 vCPUs (AMD EPYC).", "r²SCAN+rVV10 single point with band energies (8 atoms, 5×5×5 k-mesh, bands at 9 k-points): 22 s on 4 vCPUs (Intel Xeon Platinum 8488C).", "G₀W₀@r²SCAN quasiparticle energies without the basis correction, with their ground state (8 atoms, 4×4×4 k-mesh, 638 bands, 100 eV screening cutoff): 9.2 min on 4 vCPUs (Intel Xeon).", "G₀W₀@r²SCAN quasiparticle energies with the basis correction, with their ground state (8 atoms, 4×4×4 k-mesh, 386 bands, 100 eV screening cutoff): 7.8 min on 4 vCPUs (Intel Xeon).", "r²SCAN single point, 2 runs (8 atoms): 10 s (36 k-points) and 22 s (144 k-points) on 4 vCPUs.", "r²SCAN single point with band energies, 3 runs (8 atoms): from 10 s (75 k-points, bands at 8 k-points) to 41 s (5×5×5 k-mesh, bands at 80 k-points) on 4 vCPUs, summing to 66 s.", "r²SCAN+SOC single point with band energies, 2 runs (8 atoms, 75 k-points): 11 s (bands at 8 k-points) and 35 s (with a search for the band edges over many further k-points) on 16 vCPUs.", "Together these used 1.8 vCPU-hours."]}}